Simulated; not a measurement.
{"property": "adsorption energy beyond DFT", "adsorbate": "MeNH2", "adsorbate_name": "methylamine", "adsorbate_formula": "CH5N", "surface": "bare α-Al₂O₃(0001)", "series": ["Adsorption of ammonia and the methylamines on bare α-Al₂O₃(0001), changing the number of methyl groups", "Adsorption of ammonia and the primary amines, RNH2, on bare α-Al₂O₃(0001), changing the group R", "Adsorption of MeNH2 on bare oxides, changing the oxide", "Adsorption of MeNH2 on α-Al₂O₃(0001), changing how the surface is ended"], "definition": "The energy of the slab with one adsorbate, less those of the relaxed clean slab and the free adsorbate, so that a negative one means binding. It has no zero-point, thermal or spin–orbit term.", "slab": "The slab was cut from the bulk crystal, with 4 Al–O₃–Al layers, of which the lowest is held. Its back is bare and relaxed. Its cell has 56 Al and 84 O, and one adsorbate on one side, which is 0.73 per nm².", "structures": "A value beyond DFT is from single points on r²SCAN+rVV10's lattice and structures, and not at its own minimum. The structure with the adsorbate is the lowest found in which it stays whole, from poses that learned potentials proposed. Its N is bonded to 1 Al of the surface.", "methods": {"RPA": "Exact exchange and the RPA's correlation on PBEsol's orbitals, with PAW, cutoffs of 570 eV for the orbitals and 200 eV for the response, and the DFT code's own corrections for that cutoff and for the mesh. It takes the whole slab, without spin, in a cell 22 Å high, with the Γ point, and the free adsorbate in a box. rSE adds renormalised single excitations.", "the functionals": "Plane-wave PAW DFT, with a dipole correction and Gaussian smearing of 0.01 eV, extrapolated to none. r²SCAN+rVV10 relaxed the slabs at a cutoff of 570 eV with the Γ point. rev-vdW-DF2, RPBE-D3, HSE06-D3 and ωB97M-V are self-consistent single points on those structures, at 510 eV (570 for ωB97M-V). D3 is the dftd3 library's, with zero damping for RPBE and Becke–Johnson damping for HSE06. The free adsorbate is in a box, at Γ. The DFT code's cutoffs are the middle of a smooth edge, and its single points have its search for lower electronic states. The slab's runs have no spin, and that with the adsorbate was tested for a magnetic state."}, "known_errors": {"beyond DFT": "Against 25 measured energies of small molecules on bare MgO, TiO₂ and ZnO, RPA+rSE erred by 0.15 eV (24%) on average, nearly all by binding too strongly, which met our marks; RPA erred by 0.09 eV (15%) on average, which met our marks; r²SCAN+rVV10 erred by 0.12 eV (20%) in the same cases. In 76 adsorptions on covalent faces, mostly weak ones (with a median of 0.4 eV), correcting a cluster to CCSD(T) moved RPA+rSE by 0.03 eV (6%) on average, and the RPA alone lay 0.09 eV (17%) from the result. In tests of convergence alone, a finer mesh or a higher response cutoff moved the RPA by 0.01 eV (1%) on average.", "the functionals": "Against 25 measured energies of small molecules on bare MgO, TiO₂ and ZnO, r²SCAN+rVV10 passed our check. It missed them by 0.12 eV on average (20% of their mean), always binding too strongly, and changes between like cases by 0.08 eV (23%). The other methods' errors in the energies were 9% in rev-vdW-DF2, 17% in RPBE-D3, 24% in HSE06-D3 and 19% in ωB97M-V. In 76 adsorptions of molecules on silicon and, less often, its oxide and nitride, mostly weak ones, the mean differences from our values corrected to CCSD(T) were 8% (0.05 eV) for r²SCAN+rVV10, 10% for rev-vdW-DF2, 12% for ωB97M-V, 15% for RPBE-D3 and 17% for HSE06-D3. In 70 random cases, two searches that were at least as thorough as this one differed by over 0.05 eV in five (by up to 1.2 eV, or about 50%), and in a sixth only one of them found a minimum with the molecule whole. So a lower structure is missed in a few per cent or more. In 25 cases, 1.3 to 2 times the area moved the energy by 0.02 eV on average (1%), and 0.19 at most. In 27 cases on nine crystalline faces, a slab half as thick again moved it by 0.01 eV on average (1%) and 0.08 at most, but on rutile TiO₂(110) the thickness moved it by up to 0.3 eV (12%)."}, "adsorption_energy_eV": {"RPA+rSE": -2.0, "RPA": -1.92, "r²SCAN+rVV10": -2.05, "rev-vdW-DF2": -1.89, "RPBE-D3": -1.81, "HSE06-D3": -2.08, "ωB97M-V": -2.02}, "agreement": "All the methods agree on the sign.", "parts_of_RPA+rSE_eV": {"without_correlation": -1.43, "RPA_correlation": -0.49, "single_excitations": -0.08}, "structure": {"about": "In Å, from the slab's nearest atom, with z along the outward normal.", "cell_ang": [[12.576, 0.0, 0.0], [-6.288, 10.891, 0.0], [0.0, 0.0, 24.0]], "adsorbate": ["C 1.06 0.94 2.49", "N 0.01 0.03 1.96", "H 2.03 0.58 2.13", "H 0.90 1.93 2.07", "H 1.05 0.98 3.58", "H 0.16 -0.92 2.30", "H -0.91 0.32 2.28"], "nearest_atoms_of_the_slab": ["Al 0.00 0.00 0.00", "O -0.26 1.63 -0.46", "O 2.29 2.04 -0.43", "O 1.55 -0.58 -0.46", "O -1.28 -1.05 -0.46", "O 0.68 4.07 -0.43", "O 4.21 0.11 -0.44", "O -2.90 0.97 -0.42", "O 0.62 -3.00 -0.42", "Al 2.67 0.52 -1.30", "Al 0.89 2.57 -1.58", "Al 3.60 3.12 -0.38"]}, "run_times": ["the RPA on PBEsol's orbitals, in the DFT code (147 atoms): 65 s on one H100.", "the RPA on PBEsol's orbitals, in the DFT code (140 atoms): 66 s on one H200.", "the RPA on PBEsol's orbitals, for the free adsorbate, in the DFT code (7 atoms): 20 s on one H200."]}